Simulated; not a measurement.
{"formula": "CaAc2H8", "space_group": "Immm", "property": "Bader charges", "method": {"name": "r²SCAN, with Bader's analysis of the density", "program": "our DFT code", "known_error": "In our tests on over 100 crystals, our DFT code's and VASP's mean charges of an element differed by 0.01 e in the median, and by about 0.3 e at most, in perchlorates, where our DFT code's match a calculation with all the electrons."}, "notes": ["Sites are numbered by element in the order of the structure's list, and are given only where an element's atoms differ by 0.05 e or more.", "A Bader charge is not an oxidation state: in a salt it's usually smaller, and in an alloy it also counts how the atoms share the space.", "Our own script averages the atoms' charges, and gives any maximum of the density on a bond between two like atoms of a non-metal or metalloid to those atoms.", "The values leave out spin–orbit coupling.", "The remaining notes are on the crystal's structure and ground state.", "The gap in r²SCAN is typically 20 to 30% too narrow, by our tests."], "values": {"mean_charges_e": {"Ca": 1.53, "Ac": 1.99, "H": -0.69}, "charges_of_unlike_sites_e": {"H1": -0.71, "H2": -0.65, "H3": -0.7}, "mean_basin_volumes_Å3": {"Ca": 13.8, "Ac": 23.1, "H": 10.2}}, "structure": {"cell": {"a": 4.177, "b": 5.468, "c": 12.39}, "sites": [["Ca", "2a", 0, 0, 0], ["Ac", "4i", 0, 0, 0.3251], ["H", "4h", 0, 0.2424, 0.5], ["H", "4j", 0.5, 0, 0.1954], ["H", "8l", 0, 0.2571, 0.1444]], "relaxed_in": "r²SCAN", "starting_structure": "a calculated one from the Alexandria database"}, "ground_state": {"method": "r²SCAN", "program": "our DFT code", "energy_above_hull_meV_per_atom": 6, "magnetic_order": "none"}, "run_times": {"this_property": ["Our DFT code, r²SCAN single point with Bader charges (11 atoms, 243 k-points): 17 s on 4 vCPUs (Intel Xeon)."]}}